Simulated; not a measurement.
{"formula": "Na2CdInO4", "space_group": "P2/m", "property": "band gap", "method": {"name": "HSE06, without phonons or spin–orbit coupling", "program": "dft", "known_error": "In our tests HSE06 and r²SCAN disagreed on which magnets are half-metals, as on Co₂MnSi and Co₂FeSi, and we have no test of one spin's gap against measurement."}, "notes": ["HSE06 exaggerates a metal's splitting of the spins, and can make a half-metal of one that really has no such gap, or no moments.", "The calculation keeps the crystal's symmetry, so it could miss a gap that needs orbitals or charges to order, or atoms to pair.", "The remaining notes are on the crystal's structure and ground state.", "r²SCAN can give a metal moments that are too large, or that the real one lacks, and can choose the wrong order."], "caution": "The crystal's structure or ground state is in some doubt; see the notes after the results.", "structure": {"cell": {"a": 5.65, "b": 3.267, "c": 5.764, "beta": 108.85}, "sites": [["Na", "1a", 0, 0, 0], ["Na", "1e", 0.5, 0.5, 0], ["Cd", "1f", 0, 0.5, 0.5], ["In", "1g", 0.5, 0, 0.5], ["O", "2m", 0.2512, 0, 0.7214], ["O", "2n", 0.2688, 0.5, 0.2826]], "relaxed_in": "r²SCAN", "starting_structure": "a calculated one from the Alexandria database"}, "values": {"band_gap_eV": 0.0, "gap_of_one_spin_eV": 3.89, "sizes_of_the_largest_moments_within_atomic_spheres_μB": {"O": 0.29}}, "ground_state": {"method": "r²SCAN", "program": "dft", "energy_above_hull_meV_per_atom": 54, "band_gap_eV": 0.0, "magnetic_order": "ferromagnetic", "kind_of_order_is_decided_in_this_method": false}, "notes_on_the_results": {"notes": ["It is a half-metal in HSE06: the majority spin has a gap of 3.89 eV, with the Fermi level about 0.9 eV above the gap's lower edge.", "In r²SCAN it is a half-metal too.", "The remaining notes are on the crystal's structure and ground state.", "The magnetic order is undecided, since the lowest states are too close to rank with confidence.", "The crystal's carriers and moments are those of holes in its anions' p bands. A functional without exact exchange spreads such holes too far, and so can a hybrid on the same symmetric structure. A real crystal would probably trap them, on single anions or in bonds between two, and not be a magnetic metal."]}, "run_times": {"this_property": ["HSE06 single point with band energies (8 atoms, 128 k-points, bands at 8 k-points, spin-polarised): 51 s on 16 vCPUs (Intel Xeon)."]}}